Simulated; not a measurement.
{"formula": "Rb2NpTaS6", "space_group": "R-3m", "property": "orbital make-up of the electronic states", "method": {"name": "r²SCAN+rVV10, with Löwdin's projections of the states", "program": "our DFT code", "known_error": "In our tests on 61 crystals, our DFT code and VASP agreed within 0.05 eV on a centre and 1 point on a share nine times in ten, but another choice of orbitals often changes a share by 10 to 60% of itself, and typically moves a centre by 0.1 eV, or by 0.3 for an early metal's d and 0.7 for a metal's p."}, "notes": ["Our DFT code projects the states on free atoms' orbitals, made orthogonal by Löwdin's method, and our own script averages over energy, so counts and shares are approximate.", "A shell's centre is the mean energy of the middle 80% of its filled states, over all its element's atoms, and its marks are the means around their 10% and 90% points. Its count includes its share of the bonds, so a formally empty shell has one too.", "Energies are from the valence-band top, and states are counted down to −12 eV, or −17 for Rb 4p, Np 6d, Ta 5d and S 3p. A shell may have gaps between its marks, so its centre is a mean and needn't be a level. Weight in a distant band can pull a mark far out, and the centre too.", "In reality the 5f states of Np are much changed by spin–orbit coupling and by correlation, which are left out, so their figures are only a rough guide.", "The shares of the highest filled and the lowest empty state are means over any states that are degenerate with them. Those within 0.3 eV can differ, since a flatter band nearby can outweigh that state.", "The rest of the states lies in shells that aren't named, such as most elements' outer s, or in no orbital, as between the atoms. Most metals' empty p shells aren't projected on, so their neighbours' counts and shares take in part of that weight.", "The d shell of Np is wide enough to take in part of the neighbours' states, so its weight in the filled states can be too high.", "These states are calculated without spin–orbit coupling, which would split Rb 4p and Ta 5d, and could mix or swap the make-up of the band edges.", "The remaining notes are on the crystal's structure and ground state.", "A partly filled 5f shell has several states in r²SCAN, and a calculation can end in one that is up to 0.1 eV per atom above the lowest, with another gap and another ranking of the magnetic orders.", "The ground state's moments on neptunium are the spins alone, without the orbital moments that spin–orbit coupling brings. The real moments on neptunium, and their order, may be quite different, or they may vanish.", "r²SCAN puts the filled 5f levels of neptunium too high and the empty ones too low, so the real gap may be much wider than r²SCAN's.", "The ground state's band edges weren't searched for again with spin–orbit coupling, so its gap with that may be too wide. The ground state's two gaps alone don't show whether spin–orbit coupling has inverted the bands.", "r²SCAN+rVV10 can choose the wrong magnetic order, or give one to a crystal that really has none."], "structure": {"cell": {"a": 7.127, "c": 36.094}, "sites": [["Rb", "6c", 0, 0, 0.1267], ["Rb", "6c", 0, 0, 0.2895], ["Np", "6c", 0, 0, 0.4116], ["Ta", "3a", 0, 0, 0], ["Ta", "3b", 0, 0, 0.5], ["S", "18h", 0.1584, 0.8416, 0.4591], ["S", "18h", 0.1597, 0.8403, 0.0391]], "relaxed_in": "r²SCAN+rVV10", "starting_structure": "a calculated one from the Alexandria database"}, "values": {"filled_shells": {"Rb 4p": {"electrons_per_atom": 6.0, "centre_eV": -10.34, "lower_mark_eV": -10.4, "upper_mark_eV": -10.2}, "Np 6d": {"electrons_per_atom": 2.7, "centre_eV": null, "lower_mark_eV": null, "upper_mark_eV": -1.8}, "Np 5f": {"electrons_per_atom": 3.9, "centre_eV": -1.47, "lower_mark_eV": -2.7, "upper_mark_eV": -0.5}, "Ta 5d": {"electrons_per_atom": 3.5, "centre_eV": null, "lower_mark_eV": null, "upper_mark_eV": -2.1}, "S 3p": {"electrons_per_atom": 4.5, "centre_eV": -2.37, "lower_mark_eV": -4.1, "upper_mark_eV": -0.8}}, "shares_within_0.3_eV_of_the_valence_band_top_percent": {"S 3p": 54, "Np 5f": 32, "Ta 5d": 8, "Np 6d": 2, "the rest": 4}, "shares_within_0.3_eV_of_the_conduction_band_bottom_percent": {"Np 5f": 58, "S 3p": 23, "Ta 5d": 11, "Np 6d": 3, "the rest": 5}, "shares_of_the_highest_filled_state_percent": {"S 3p": 99}, "shares_of_the_lowest_empty_state_percent": {"Np 5f": 59, "Ta 5d": 16, "S 3p": 15, "Np 6d": 5, "the rest": 4}}, "ground_state": {"method": "r²SCAN+rVV10", "program": "our DFT code", "energy_above_hull_meV_per_atom": 117, "magnetic_order": "antiferromagnetic"}, "notes_on_the_results": {"notes": ["Part of Np 6d lies far down, among the s bands, which pull its lower mark down to −12.4 eV, and can pull its centre too, which comes out at −4.92 eV, so neither is given as a value.", "Part of Ta 5d lies far down, among the s bands, which pull its lower mark down to −10.4 eV, and can pull its centre too, which comes out at −4.01 eV, so neither is given as a value.", "The highest energy at which Rb 4p holds most of the states is −10.18 eV, and the next band begins 4.95 eV above that."]}, "run_times": {"this_property": ["Our DFT code, r²SCAN+rVV10 single point with density of states (40 atoms, 75 k-points, 320-point k-mesh for the density of states, spin-polarised): 7.7 min on 16 vCPUs (Intel Xeon)."]}}